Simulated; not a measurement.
{"subject": "Diffusion of one Re adatom on monolayer 1T-SnS₂", "series": ["Adatoms on monolayer 1T-SnS₂, in which the adatom changes", "Re adatoms on free-standing monolayers, in which the monolayer changes"], "substrate": "The cell has Sn₁₆S₃₂ and one adatom, in 14.62 × 14.62 Å at 60°, and is 18.4 Å high. The sheet is free-standing, with no atom held, and its unstrained r²SCAN+rVV10 lattice constant is 3.655 Å. The clean slab was relaxed in each semilocal method, also from one random shake, which found nothing lower by over 0.02 eV.", "method": {"r²SCAN+rVV10": "Plane-wave PAW in the DFT code, with a cutoff of 450 eV (the middle of a smooth one), 2 × 2 k-points centred on Γ, Gaussian smearing of 0.01 eV extrapolated to zero, and a dipole correction. Spin is collinear, with a free moment. Each site and saddle is converged to 0.03 eV/Å on DFT's own forces, and each saddle's DFT curvature along its path is negative or nearly zero, unless a doubt says otherwise. Forces had an SCF tolerance of 1e-6 eV an atom, which is looser than the default. Each energy had the default, and the program's search for lower electronic states.", "rev-vdW-DF2": "Converged in the same way at its own lattice constant (+0.8%), with a cutoff of 420 eV. Its points began at r²SCAN+rVV10's, and it had no search of its own for other sites or paths.", "PBEsol": "Converged in the same way at its own lattice constant (-0.3%), with a cutoff of 420 eV. Its points began at r²SCAN+rVV10's, and it had no search of its own for other sites or paths.", "HSE06+D3(BJ)": "Single points on r²SCAN+rVV10's structures, at 420 eV, with the search for lower electronic states. D3 has its published weights, under which its coefficients can jump along a path, so the barriers are HSE06's without it. Only each route's highest saddle was repeated.", "search": "The learned potential PET-MAD-S v1.6.0 and then PET-OMat-S v1.0.0, corrected to this case's 72 r²SCAN+rVV10 points, proposed the structures. From 8 unlike places it found 4 sites and traced 10 paths between sites. Exchange with the surface's atoms isn't covered. Every energy here is DFT's, but which sites a saddle joins, and the stability of each point in other directions, rest on that corrected potential.", "left_out": "The energies have no zero-point or thermal part, and no spin–orbit coupling. The cell is neutral, and the surface has no defects but those named."}, "known_errors": ["Against 87 measured barriers on flat faces, mostly of metals, r²SCAN+rVV10's median error is 26% (0.08 eV), more often too high than too low, which misses our mark of 20%. Between cases that share an adatom or a substrate and differ by over 0.1 eV, it has the right order in 169 of 186 pairs, with a mean error of 47% of the mean difference. The measurements have errors too, and those of different laboratories sometimes differ severalfold. Only 9 of them aren't on metals (Ge(001), Si(001), TiO2(110), graphene), and there the median error is 31% (0.09 eV), or 26% in PBEsol.", "Against 26 measured adsorption energies of metal atoms, nearly all on metals, r²SCAN+rVV10's median error is 26% (0.53 eV; always guessing the measured median gives 15%), and it binds too strongly in 21. That misses our mark of 10%.", "A harder search from other starts, begun on another potential, was made for 10 random cases of this sort. It changed 1 of 8 barriers by over 0.03 eV (+0.03 eV), and 1 more had a value in only one of the searches. Rearranged structures are only met by chance, and it met one over 0.1 eV below the usual search's lowest in none of those cases. In one its lowest site was 0.4 eV (15%) higher.", "In 5 random cases on sheets, a wider cell changed barriers by a mean of 0.01 eV (2% of their mean size) and at most 0.02 eV, and adsorption energies by a mean of 0.03 eV (1% of their mean size) and at most 0.08 eV. In 1 case the larger cell gave no barrier."], "meanings": "An adsorption energy is from the clean slab and the free atom, and is negative where the atom binds. A barrier for hopping is the highest saddle on the lowest route that was found from the adatom's lowest site to a copy of it, less that site's energy. A structure counts as rearranged, and not as a site, if an atom of the slab has left its place, or if the adatom lies over 2 Å below where it would touch the slab from above (by covalent radii).", "doubts": ["Some of these results are doubtful; see the notes after them."], "energies_eV": {"barrier for hopping, in the easiest direction": {"r²SCAN+rVV10": 2.324, "rev-vdW-DF2": 2.16, "PBEsol": 2.24, "HSE06": 1.975}, "adsorption energy": {"r²SCAN+rVV10": -4.732, "rev-vdW-DF2": -5.613, "PBEsol": -6.039, "HSE06+D3(BJ)": -4.21}, "adsorption energy in the rearranged structure": {"r²SCAN+rVV10": -5.244}}, "agreement_between_methods": ["The barrier for hopping spans 0.349 eV among these 4 methods, or 16% of their mean size.", "The adsorption energy spans 1.829 eV among these 4 methods, or 36% of their mean size.", "They agree on the sign of each energy that more than one of them gives."], "routes_in_r²SCAN+rVV10": {"barrier for hopping, in the easiest direction": "Routes of this height span the whole plane. On the corrected potential one of them has 5 moves, of 0.5, 2.0, 0.2, 2.0 and 0.4 Å, and advances by (3.6, 0.0) Å. A move of under 0.3 Å is the surface's own rearrangement, such as a dimer's flip."}, "sites_and_saddles_in_r²SCAN+rVV10": {"lowest site": {"nearest_neighbours_A": "1 S at 2.20, 1 S at 2.22, 1 S at 2.23, 1 Sn at 2.53", "height_over_the_clean_slab's_outermost_atom_A": 0.16, "most_displaced_atom_of_the_slab": "Sn, by 0.90 Å, with its neighbours 3 S at 2.43, 1 Re at 2.53 Å", "adatom's_Bader_charge_e": 0.76, "adatom's_Hirshfeld_moment_muB": 0.26, "cell's_moment_muB": 0.5, "highest_filled_and_lowest_empty_level_at_the_sampled_k_points_from_the_vacuum_eV": {"HSE06+D3(BJ)": [-5.29, -5.01]}, "atoms_around_the_adatom_A": "Re 0.00 0.00 0.00; S 1.89 1.13 0.13; S -1.84 1.24 0.12; S 0.12 -2.23 0.12; Sn 0.04 0.04 -2.53; Sn -1.81 -3.15 -1.64; Sn -3.64 0.04 -1.64; S -1.94 -1.11 -3.34; S 2.02 -1.12 -3.31; Sn 1.90 -3.16 -1.65; S 0.03 2.33 -3.32; Sn 3.73 0.05 -1.60; Sn -1.80 3.25 -1.65; Sn 1.89 3.23 -1.61; S -3.60 -2.07 -0.15"}, "saddle of the hop": {"energy_over_the_lowest_site_eV": 2.324, "nearest_neighbours_A": "2 S at 2.20, 1 S at 2.21", "height_over_the_clean_slab's_outermost_atom_A": 1.02, "most_displaced_atom_of_the_slab": "S, by 0.99 Å, with its neighbours 1 Re at 2.21 Å", "adatom's_Bader_charge_e": 0.91, "adatom's_Hirshfeld_moment_muB": 0.89, "cell's_moment_muB": 1.0, "highest_filled_and_lowest_empty_level_at_the_sampled_k_points_from_the_vacuum_eV": {"r²SCAN+rVV10": [-5.44, -4.98], "HSE06+D3(BJ)": [-5.62, -4.74]}, "adatom's_rough_share_of_the_motion_along_the_path": 0.5, "atoms_around_the_adatom_A": "Re 0.00 0.00 0.00; S -1.15 -1.62 -0.94; S 0.82 1.81 -0.94; S 1.86 -1.07 -0.49; S -2.65 1.53 -1.28; Sn -1.17 0.68 -3.11; Sn 0.78 -2.64 -2.38; Sn 2.68 0.65 -2.38; S 0.77 -0.44 -3.98"}, "other site 1": {"energy_over_the_lowest_site_eV": 0.522, "nearest_neighbours_A": "2 S at 2.29, 1 S at 2.35, 1 Sn at 2.55, 1 S at 2.58", "height_over_the_clean_slab's_outermost_atom_A": 0.2, "most_displaced_atom_of_the_slab": "S, by 1.20 Å, with its neighbours 2 Sn at 2.54, 1 Re at 2.58 Å", "adatom's_Bader_charge_e": 0.77, "adatom's_Hirshfeld_moment_muB": 0.77, "cell's_moment_muB": 1.0, "highest_filled_and_lowest_empty_level_at_the_sampled_k_points_from_the_vacuum_eV": {"r²SCAN+rVV10": [-5.42, -5.02]}, "atoms_around_the_adatom_A": "Re 0.00 0.00 0.00; S 2.24 0.49 -0.12; S -2.24 0.49 -0.12; S 0.00 -2.35 0.05; Sn 0.00 -0.39 -2.52; S 0.00 2.58 0.11; Sn 1.87 2.60 -1.61; Sn -1.88 2.60 -1.61; S 0.00 1.86 -3.43; S -1.95 -1.64 -3.31; S 1.94 -1.64 -3.31; Sn 3.75 -0.51 -1.81; Sn -3.75 -0.51 -1.80"}, "rearranged structure": {"energy_over_the_lowest_site_eV": -0.511, "nearest_neighbours_A": "2 S at 2.21, 1 S at 2.22, 1 Sn at 2.76, 2 Sn at 2.78", "height_over_the_clean_slab's_outermost_atom_A": -0.24, "most_displaced_atom_of_the_slab": "S, by 1.05 Å, with its neighbours 1 Sn at 2.50, 2 Sn at 2.73 Å", "adatom's_Bader_charge_e": 0.75, "adatom's_Hirshfeld_moment_muB": 0.0, "atoms_around_the_adatom_A": "Re 0.00 0.00 0.00; S 1.77 -1.15 0.63; S -1.77 -1.16 0.62; S 0.01 2.14 0.58; Sn 0.00 -1.79 -2.11; Sn 1.76 1.06 -1.88; Sn -1.76 1.06 -1.88; S 0.00 0.11 -3.74; S 3.52 2.04 0.06; S -3.52 2.04 0.06"}}, "clean_surface": {"band_edges_on_a_Γ_centred_3x3_mesh_from_the_vacuum_eV": {"r²SCAN+rVV10": [-7.12, -5.16], "HSE06+D3(BJ)": [-7.41, -4.94]}, "the_same_at_the_k_points_of_the_adatom's_runs,_which_can_miss_the_edges": {"r²SCAN+rVV10": [-7.12, -5.16], "HSE06+D3(BJ)": [-7.41, -4.94]}}, "free_atom": {"moment_muB": {"r²SCAN+rVV10": 5.0, "rev-vdW-DF2": 5.0, "PBEsol": 5.0, "HSE06+D3(BJ)": 5.0}}, "notes_on_the_results": {"doubts": ["r²SCAN+rVV10 converged on a lower minimum than the one given, which the search's last paths don't include, so it may have missed a lower site.", "The search met a structure in which the atom has gone beneath the surface, or displaced or reacted with its atoms, and which is 0.51 eV lower in r²SCAN+rVV10. So any barriers are those of a metastable adatom, and the barrier to that structure, which wasn't calculated, may be lower.", "In r²SCAN+rVV10 a path between sites that is lower than the hop leads down into a rearranged structure, on the corrected potential. It wasn't counted as a hop, so the atom may well sink or react before it hops, and no rates are given.", "In r²SCAN+rVV10 the lowest site and rearranged structure have partly filled or nearly touching levels, so the energy and moment there may depend on the cell and the k-mesh, and no polaron was sought."]}, "run_times": ["r²SCAN+rVV10 scan of a sheet's lattice constant in the DFT code (3 atoms): 14 s on 8 vCPUs (AMD EPYC).", "r²SCAN+rVV10 relaxation of a clean slab (48 atoms): 58 s on 16 vCPUs (AMD EPYC).", "search for sites and paths on the learned potential PET-MAD-S v1.6.0 (49 atoms): 96 s on 8 vCPUs (Intel Xeon).", "r²SCAN+rVV10 single points that steer the search in the DFT code, 6 runs (49 atoms): 14 to 17 s each on one H100.", "search for sites and paths on the learned potential PET-OMat-S v1.0.0, corrected to the DFT points so far, 8 runs (49 atoms): 294 to 835 s each on 8 vCPUs (AMD EPYC, Intel Xeon).", "r²SCAN+rVV10 points that settle a minimum, and its search for lower states, in the DFT code, 5 runs (49 atoms): 26 to 64 s each on one H100.", "r²SCAN+rVV10 points that settle a saddle, and its search for lower states, in the DFT code, 4 runs (49 atoms): 41 to 66 s each on one H100.", "r²SCAN+rVV10 single point of a clean slab, with the search for lower states, in the DFT code (48 atoms): 44 s on 16 vCPUs (AMD EPYC).", "r²SCAN+rVV10 states of a free atom in the DFT code (1 atoms): 34 s on 8 vCPUs (AMD EPYC).", "r²SCAN+rVV10 single point of a clean slab, for its band edges, in the DFT code (48 atoms): 8 s on one H200.", "r²SCAN+rVV10 single points for the adatom's vibrations in the DFT code, 2 runs (49 atoms): 22 to 29 s each on one H100.", "rev-vdW-DF2 scan of a sheet's lattice constant in the DFT code (3 atoms): 21 s on 8 vCPUs (AMD EPYC).", "rev-vdW-DF2 relaxation of a clean slab, 2 runs (48 atoms): 14 to 67 s each on 16 vCPUs (AMD EPYC).", "rev-vdW-DF2 single point of a clean slab, with the search for lower states, in the DFT code (48 atoms): 38 s on 16 vCPUs (AMD EPYC).", "rev-vdW-DF2 states of a free atom in the DFT code (1 atoms): 17 s on 8 vCPUs (AMD EPYC).", "rev-vdW-DF2 points that settle a minimum, and its search for lower states, in the DFT code (49 atoms): 50 s on one H100.", "rev-vdW-DF2 points that settle a saddle, and its search for lower states, in the DFT code (49 atoms): 35 s on one H100.", "PBEsol scan of a sheet's lattice constant in the DFT code (3 atoms): 15 s on 8 vCPUs (AMD EPYC).", "PBEsol relaxation of a clean slab, 2 runs (48 atoms): 8 to 37 s each on 16 vCPUs (AMD EPYC).", "PBEsol single point of a clean slab, with the search for lower states, in the DFT code (48 atoms): 32 s on 16 vCPUs (AMD EPYC).", "PBEsol states of a free atom in the DFT code (1 atoms): 11 s on 8 vCPUs (AMD EPYC).", "PBEsol points that settle a minimum, and its search for lower states, in the DFT code (49 atoms): 58 s on one H100.", "PBEsol points that settle a saddle, and its search for lower states, in the DFT code (49 atoms): 85 s on one H100.", "HSE06+D3(BJ) single point of a clean slab, with the search for lower states, in the DFT code (48 atoms): 22 s on one H200.", "HSE06+D3(BJ) states of a free atom in the DFT code (1 atoms): 40 s on 8 vCPUs (AMD EPYC 9755).", "HSE06+D3(BJ) single point of a clean slab, for its band edges, in the DFT code (48 atoms): 8 s on one H200.", "HSE06+D3(BJ) single points, with the search for lower states, in the DFT code (49 atoms): 50 s on one H100."]}